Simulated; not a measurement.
{"material": "SnS on In₂Se₃-oct", "family": "stacked monolayers of unlike semiconductors", "design": {"first": "In2Se3-oct", "second": "SnS"}, "what": "The band offsets of one monolayer on another. The barrier for an electron is the second sheet's conduction edge less the first's, and for a hole the first's valence edge less the second's. Where a sheet's two faces are of different elements, the one named last faces the other sheet. A polar sheet's free structure may be given either way up. No sheet's stability was tested. Structures are Cartesian, in Å.", "method": "Each free sheet is relaxed in r²SCAN+rVV10 within its structure type, after a rough relaxation in PBEsol. Its band edges against the vacuum are HSE06's, with r²SCAN's shift by spin–orbit coupling. A slightly strained common cell, relaxed in r²SCAN+rVV10, adds the dipole that joining makes. It stands for a twisted or incommensurate stack, on which the spacing and binding depend. The sheets' mixing of states and screening of each other are left out, as are excitons, and an alloy is one ordered cell. All is in VASP, without spin polarisation.", "check_against_measurements": {"summary": "No barrier for electrons was scored against a measurement in this family. Five between dichalcogenides of Mo, W or Pt were missed by 0.07 eV on average (Baranowski 2017, Li 2021, Catanzaro 2023, Zhao 2024, Zhang 2025). The one that was found for another sheet, from MoS₂ into BN, is converted from two measurements for holes that disagree (Xing 2020, Huberich 2026), and the calculation is 1.3 eV under their mean. The barrier for holes failed its check, mostly through doubtful measurements that it missed by up to 2.8 eV, as from WSe₂ into SnS₂ (Zribi 2019). It was 0.4 to 0.5 eV too small into BN from three dichalcogenides (Ulstrup 2019, Sushko 2020, Magorrian 2022), and 0.4 too large from MoSe₂ into PbI₂ (Xiao 2020). From WS₂ into GaS it is 0.97 eV, against 0.58 for stoichiometric GaS and 0.92 for a sulphur-poor film (Lu 2021). The least change below is a guess from those misses. No binding energy was checked.", "properties": {"barrier for electrons": {"bar": "unchecked", "least_change_taken_as_resolved": "0.6 eV"}}, "failed": {"barrier for holes": "an error in a change of 1.12 eV, against a bar of 0.35 and 1.07 for predicting no change, mostly through three doubtful measurements among nine"}}, "caution": "Some of these results are doubtful; see the notes after them.", "first": {"name": "In2Se3-oct", "formula": "In2Se3", "structure_type": "the polar α form, whose octahedral In is nearer the other sheet for oct, and whose tetrahedral In for tet", "edges_against_the_facing_vacuum_eV": {"r2SCAN": {"valence": -6.705, "conduction": -5.499}, "HSE06": {"valence": -6.989, "conduction": -5.432}, "HSE06_with_spin_orbit_shift": {"valence": -6.934, "conduction": -5.43}}, "edges_in_this_cell's_zone": ["Γ", "Γ"], "gap_eV": 1.504, "least_direct_gap_eV": 1.504, "vacuum_rise_from_far_to_facing_side_eV": 1.433, "before_relaxing": {"symbols": ["Se", "In", "Se", "In", "Se"], "cell": [[4.0348, 0.0, 0.0], [-2.0174, 3.494239, 0.0], [0.0, 0.0, 20.217328]], "positions": [[0.0, 0.0, 7.0], [0.0, 2.329493, 8.199109], [0.0, 2.329493, 10.819109], [2.0174, 1.164746, 12.018218], [0.0, 0.0, 13.217328]]}, "relaxed": {"symbols": ["Se", "In", "Se", "In", "Se"], "cell": [[4.032916, 0.0, 0.0], [-2.016458, 3.492607, 0.0], [0.0, 0.0, 20.744168]], "positions": [[0.0, 0.0, 7.0], [-0.0, 2.328405, 8.237844], [-0.0, 2.328405, 10.748834], [2.016458, 1.164202, 12.42927], [0.0, 0.0, 13.744168]]}}, "second": {"name": "SnS", "formula": "SnS", "structure_type": "puckered, like black phosphorus", "edges_against_the_facing_vacuum_eV": {"r2SCAN": {"valence": -4.925, "conduction": -3.03}, "HSE06": {"valence": -5.128, "conduction": -2.912}, "HSE06_with_spin_orbit_shift": {"valence": -5.123, "conduction": -2.997}}, "edges_in_this_cell's_zone": ["0.56 Å⁻¹ from Γ", "0.66 Å⁻¹ from Γ"], "gap_eV": 2.126, "least_direct_gap_eV": 2.324, "vacuum_rise_from_far_to_facing_side_eV": -0.0, "before_relaxing": {"symbols": ["Sn", "S", "Sn", "S"], "cell": [[4.026, 0.0, 0.0], [0.0, 4.4408, 0.0], [0.0, 0.0, 16.5864]], "positions": [[0.0, 0.177632, 9.5864], [2.013, 2.042768, 9.5864], [2.013, 2.398032, 7.0], [0.0, -0.177632, 7.0]]}, "relaxed": {"symbols": ["Sn", "S", "Sn", "S"], "cell": [[3.966142, 0.0, 0.0], [0.0, 4.347258, 0.0], [0.0, 0.0, 16.953471]], "positions": [[0.0, 0.215361, 9.953471], [1.983071, 1.958268, 9.53263], [1.983071, 2.38899, 7.0], [0.0, 4.131897, 7.420841]]}}, "alignment": "type III by the free sheets, with the conduction edge of In₂Se₃-oct 0.31 eV below the valence edge of SnS. The dipole would part those edges by 0.43 eV, but it includes electrons that cross between the sheets, which can't open a gap", "barriers_from_first_into_second_eV": {"electron": 1.694, "hole": -1.072}, "stack": {"principal_strains": [[0.0258, -0.0146], [0.0152, -0.0239]], "spacing_A": 3.298, "rigid_binding_meV_per_A2": 17.67, "rise_of_second_sheet_by_the_dipole_eV": -0.738, "before_relaxing": {"symbols": ["Se", "In", "Se", "In", "Se", "Se", "In", "Se", "In", "Se", "Se", "In", "Se", "In", "Se", "Se", "In", "Se", "In", "Se", "Se", "In", "Se", "In", "Se", "Se", "In", "Se", "In", "Se", "Se", "In", "Se", "In", "Se", "Se", "In", "Se", "In", "Se", "Se", "In", "Se", "In", "Se", "Se", "In", "Se", "In", "Se", "Se", "In", "Se", "In", "Se", "Se", "In", "Se", "In", "Se", "Sn", "S", "Sn", "S", "Sn", "S", "Sn", "S", "Sn", "S", "Sn", "S", "Sn", "S", "Sn", "S", "Sn", "S", "Sn", "S", "Sn", "S", "Sn", "S", "Sn", "S", "Sn", "S", "Sn", "S", "Sn", "S", "Sn", "S", "Sn", "S", "Sn", "S", "Sn", "S"], "cell": [[11.935146, 0.0, 0.0], [-4.158475, 14.315384, 0.0], [0.0, 0.0, 27.513639]], "positions": [[5.832504, 10.736538, 7.0], [5.862519, 8.35064, 8.237844], [5.862519, 8.35064, 10.748834], [3.85832, 9.54359, 12.42927], [5.832504, 10.736538, 13.744168], [7.866718, 7.157692, 7.0], [7.896733, 4.771794, 8.237844], [7.896733, 4.771794, 10.748834], [5.892535, 5.964744, 12.42927], [7.866718, 7.157692, 13.744168], [9.900932, 3.578846, 7.0], [9.930948, 1.192948, 8.237844], [9.930948, 1.192948, 10.748834], [7.926749, 2.385898, 12.42927], [9.900932, 3.578846, 13.744168], [1.854121, 10.736538, 7.0], [1.884137, 8.35064, 8.237844], [1.884137, 8.35064, 10.748834], [-0.120062, 9.54359, 12.42927], [1.854121, 10.736538, 13.744168], [3.888336, 7.157692, 7.0], [3.918351, 4.771794, 8.237844], [3.918351, 4.771794, 10.748834], [1.914152, 5.964744, 12.42927], [3.888336, 7.157692, 13.744168], [5.92255, 3.578846, 7.0], [5.952565, 1.192948, 8.237844], [5.952565, 1.192948, 10.748834], [3.948367, 2.385898, 12.42927], [5.92255, 3.578846, 13.744168], [7.956764, 0.0, 7.0], [3.828305, 11.929486, 8.237844], [3.828305, 11.929486, 10.748834], [1.824106, 13.122436, 12.42927], [7.956764, 0.0, 13.744168], [-2.124261, 10.736538, 7.0], [-2.094245, 8.35064, 8.237844], [-2.094245, 8.35064, 10.748834], [7.836702, 9.54359, 12.42927], [-2.124261, 10.736538, 13.744168], [-0.090046, 7.157692, 7.0], [-0.060031, 4.771794, 8.237844], [-0.060031, 4.771794, 10.748834], [9.870917, 5.964744, 12.42927], [-0.090046, 7.157692, 13.744168], [1.944168, 3.578846, 7.0], [1.974183, 1.192948, 8.237844], [1.974183, 1.192948, 10.748834], [-0.030015, 2.385898, 12.42927], [1.944168, 3.578846, 13.744168], [3.978382, 0.0, 7.0], [-0.150077, 11.929486, 8.237844], [-0.150077, 11.929486, 10.748834], [-2.154276, 13.122436, 12.42927], [3.978382, 0.0, 13.744168], [0.0, 0.0, 7.0], [7.806687, 11.929486, 8.237844], [7.806687, 11.929486, 10.748834], [5.802488, 13.122436, 12.42927], [0.0, 0.0, 13.744168], [5.497276, 11.480472, 17.560168], [5.413306, 8.901066, 17.981009], [5.732214, 8.617395, 20.513639], [8.397093, 8.901066, 20.092798], [8.716001, 8.617395, 17.560168], [8.63203, 6.037989, 17.981009], [8.950938, 5.754318, 20.513639], [-0.319329, 6.037989, 20.092798], [-0.470297, 11.480472, 17.560168], [-0.554267, 8.901066, 17.981009], [-0.235359, 8.617395, 20.513639], [2.42952, 8.901066, 20.092798], [2.748428, 8.617395, 17.560168], [2.664457, 6.037989, 17.981009], [2.983365, 5.754318, 20.513639], [5.648244, 6.037989, 20.092798], [5.967152, 5.754318, 17.560168], [5.883182, 3.174912, 17.981009], [6.20209, 2.891241, 20.513639], [8.866968, 3.174912, 20.092798], [9.185876, 2.891241, 17.560168], [9.101906, 0.311835, 17.981009], [5.262339, 14.343549, 20.513639], [12.085692, 0.311835, 20.092798], [-0.000421, 5.754318, 17.560168], [-0.084392, 3.174912, 17.981009], [0.234516, 2.891241, 20.513639], [2.899395, 3.174912, 20.092798], [3.218303, 2.891241, 17.560168], [3.134333, 0.311835, 17.981009], [-0.705234, 14.343549, 20.513639], [6.118119, 0.311835, 20.092798], [2.278552, 14.343549, 17.560168], [2.194582, 11.764143, 17.981009], [2.51349, 11.480472, 20.513639], [5.178368, 11.764143, 20.092798], [-3.689021, 14.343549, 17.560168], [8.162155, 11.764143, 17.981009], [8.481063, 11.480472, 20.513639], [-0.789205, 11.764143, 20.092798]]}, "relaxed": {"symbols": ["Se", "In", "Se", "In", "Se", "Se", "In", "Se", "In", "Se", "Se", "In", "Se", "In", "Se", "Se", "In", "Se", "In", "Se", "Se", "In", "Se", "In", "Se", "Se", "In", "Se", "In", "Se", "Se", "In", "Se", "In", "Se", "Se", "In", "Se", "In", "Se", "Se", "In", "Se", "In", "Se", "Se", "In", "Se", "In", "Se", "Se", "In", "Se", "In", "Se", "Se", "In", "Se", "In", "Se", "Sn", "S", "Sn", "S", "Sn", "S", "Sn", "S", "Sn", "S", "Sn", "S", "Sn", "S", "Sn", "S", "Sn", "S", "Sn", "S", "Sn", "S", "Sn", "S", "Sn", "S", "Sn", "S", "Sn", "S", "Sn", "S", "Sn", "S", "Sn", "S", "Sn", "S", "Sn", "S"], "cell": [[11.935146, 0.0, 0.0], [-4.158475, 14.315384, 0.0], [0.0, 0.0, 27.014736]], "positions": [[5.827167, 10.724356, 7.004497], [5.870812, 8.37119, 8.222599], [5.857543, 8.346478, 10.745113], [3.845236, 9.51887, 12.414649], [5.848209, 10.725632, 13.715126], [7.862249, 7.140543, 7.006684], [7.906804, 4.789888, 8.225932], [7.893929, 4.763497, 10.747507], [5.885686, 5.949206, 12.409245], [7.866319, 7.157355, 13.736023], [9.896072, 3.568182, 7.0], [9.935697, 1.218888, 8.222046], [9.925368, 1.188116, 10.743881], [7.921385, 2.377041, 12.410708], [9.920936, 3.604025, 13.71788], [1.850002, 10.722506, 7.007803], [1.89322, 8.370323, 8.22276], [1.877578, 8.342217, 10.745676], [-0.122998, 9.544678, 12.421337], [1.86049, 10.757969, 13.746055], [3.884089, 7.142788, 7.001224], [3.926036, 4.796779, 8.22393], [3.913626, 4.764551, 10.74862], [1.909144, 5.958273, 12.414108], [3.892702, 7.167433, 13.745311], [5.917521, 3.562293, 7.009941], [5.961847, 1.21241, 8.22712], [5.948513, 1.183344, 10.750996], [3.942454, 2.372825, 12.412615], [5.925578, 3.588222, 13.738513], [7.950215, -0.016716, 7.006423], [3.83666, 11.949385, 8.225271], [3.817712, 11.917996, 10.749931], [1.817433, 13.113975, 12.424446], [7.971492, 0.009997, 13.735307], [-2.125483, 10.720857, 7.004893], [-2.087138, 8.369387, 8.222842], [-2.091749, 8.341359, 10.744235], [7.843932, 9.517982, 12.400934], [-2.130539, 10.744431, 13.742771], [-0.09357, 7.150637, 7.000738], [-0.053366, 4.797962, 8.218766], [-0.063114, 4.770066, 10.738782], [9.869416, 5.966168, 12.405065], [-0.083309, 7.194016, 13.732008], [1.942035, 3.568848, 7.001802], [1.983304, 1.220737, 8.221492], [1.974253, 1.184015, 10.743924], [-0.029934, 2.379534, 12.390306], [1.933775, 3.60043, 13.727397], [3.976183, -0.015512, 7.009188], [-0.142818, 11.948741, 8.22403], [-0.14949, 11.918644, 10.747618], [-2.147526, 13.100281, 12.405098], [3.977107, 0.014579, 13.744453], [-0.003999, -0.006863, 7.00513], [7.817056, 11.954016, 8.220096], [7.807416, 11.92496, 10.740394], [5.788899, 13.0959, 12.394993], [-0.003693, 0.002289, 13.696862], [5.488516, 11.534344, 17.044262], [5.397138, 8.871113, 17.439614], [5.745561, 8.654335, 19.982557], [8.377669, 8.870669, 19.564438], [8.731304, 8.657155, 17.007651], [8.622778, 6.000275, 17.450008], [8.961281, 5.789218, 19.992367], [-0.337834, 6.009507, 19.586777], [-0.439625, 11.517106, 17.00556], [-0.563259, 8.864094, 17.440744], [-0.216052, 8.651153, 19.985122], [2.413357, 8.866458, 19.560202], [2.760623, 8.648318, 17.001299], [2.647304, 5.997305, 17.444609], [2.997189, 5.79048, 19.98694], [5.628618, 6.008158, 19.557338], [5.983396, 5.783562, 17.005701], [5.883158, 3.13659, 17.484706], [6.219462, 2.921053, 20.014736], [8.851791, 3.146011, 19.610021], [9.174494, 2.920884, 17.051143], [9.095427, 0.270263, 17.461671], [9.430194, 0.057966, 20.003913], [0.130537, 0.277519, 19.638662], [0.003611, 5.776774, 17.034577], [-0.10911, 3.128867, 17.446506], [0.244755, 2.922352, 19.991308], [2.875408, 3.143685, 19.580775], [3.254511, 2.918412, 17.038921], [3.131203, 0.270827, 17.47004], [3.478842, 0.056158, 20.002588], [6.103825, 0.280353, 19.576428], [6.446391, 0.065243, 17.017032], [2.197688, 11.732754, 17.464034], [2.530521, 11.511242, 20.00212], [5.165584, 11.727763, 19.610821], [0.485654, 0.079496, 17.084307], [8.141862, 11.734495, 17.437237], [8.495612, 11.51074, 19.980277], [-0.811104, 11.733134, 19.560829]]}}, "notes_on_the_results": {"warnings": ["Whatever its alignment is said to be, the junction has next to no gap, by HSE06's or r²SCAN's edges or at the k-points of the strained stack. Electrons can then cross between the sheets, which the stack's coarse k-mesh counts badly, so the dipole, the barriers and the type of alignment are unreliable."]}, "run_times": ["r²SCAN+rVV10 relaxation of a free sheet in VASP, on 8×8 k-points, 2 runs (4 to 5 atoms): 721 to 1,563 s each on 16 vCPUs (AMD EPYC).", "r²SCAN and HSE06 bands of a free sheet in VASP, on 12×12 k-points, 2 runs (4 to 5 atoms): 525 to 526 s each on 16 vCPUs (AMD EPYC, Intel Xeon).", "r²SCAN bands of a free sheet with spin–orbit coupling in VASP, on 24×24 k-points (5 atoms): 746 s on 16 vCPUs (AMD EPYC).", "r²SCAN bands of a free sheet with spin–orbit coupling in VASP, on 36×36 k-points (4 atoms): 2,094 s on 16 vCPUs (AMD EPYC).", "r²SCAN+rVV10 search for the stack's spacing in VASP, on 2×2 k-points (100 atoms): 13,504 s on 60 vCPUs (Intel Xeon).", "r²SCAN+rVV10 relaxation of the stack in VASP, on 2×2 k-points (100 atoms): 4,545 s on 60 vCPUs (AMD EPYC).", "r²SCAN+rVV10 energy and dipole of the stack in VASP, on 2×2 k-points (100 atoms): 1,058 s on 60 vCPUs (Intel Xeon).", "r²SCAN+rVV10 energy and dipole of the stack's lower sheet in VASP, on 2×2 k-points (60 atoms): 831 s on 60 vCPUs (AMD EPYC).", "r²SCAN+rVV10 energy and dipole of the stack's upper sheet in VASP, on 2×2 k-points (40 atoms): 799 s on 60 vCPUs (AMD EPYC)."]}